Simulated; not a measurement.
{"formula": "MoRuRhPt", "space_group": "Pmmm", "property": "orbital make-up of the electronic states", "method": {"name": "r²SCAN, with Löwdin's projections of the states", "program": "our DFT code", "known_error": "In our tests on 61 crystals, our DFT code and VASP agreed within 0.05 eV on a centre and 1 point on a share nine times in ten, but another choice of orbitals often changes a share by 10 to 60% of itself, and typically moves a centre by 0.1 eV, or by 0.3 for an early metal's d and 0.7 for a metal's p."}, "notes": ["Our DFT code projects the states on free atoms' orbitals, made orthogonal by Löwdin's method, and our own script averages over energy, so counts and shares are approximate.", "A shell's centre is the mean energy of the middle 80% of its filled states, over all its element's atoms, and its marks are the means around their 10% and 90% points. Its count includes its share of the bonds, so a formally empty shell has one too.", "Energies are from the Fermi level, and states are counted down to −12 eV, or −17 for Mo 4d. A shell may have gaps between its marks, so its centre is a mean and needn't be a level. Weight in a distant band can pull a mark far out, and the centre too.", "Densities of states are of both spins, and are converged to about 5%, except beside narrow peaks and in dips. Those at the Fermi level are averaged over about 0.1 eV, so beside a steep edge they take in its tail.", "The rest of the states lies in shells that aren't named, such as most elements' outer s, or in no orbital, as between the atoms. Most metals' empty p shells aren't projected on, so their neighbours' counts and shares take in part of that weight.", "These states are calculated without spin–orbit coupling, which would split Pt 5d."], "values": {"filled_shells": {"Mo 4d": {"electrons_per_atom": 5.1, "centre_eV": -3.49, "lower_mark_eV": -6.3, "upper_mark_eV": -0.8}, "Ru 4d": {"electrons_per_atom": 7.2, "centre_eV": -3.05, "lower_mark_eV": -6.0, "upper_mark_eV": -0.8}, "Rh 4d": {"electrons_per_atom": 8.2, "centre_eV": -3.42, "lower_mark_eV": -6.0, "upper_mark_eV": -1.2}, "Pt 5d": {"electrons_per_atom": 8.7, "centre_eV": -4.58, "lower_mark_eV": -6.3, "upper_mark_eV": -1.8}}, "states_at_the_fermi_level_per_eV_per_atom": 0.9, "mean_states_per_eV_per_atom_in_ranges_from_the_fermi_level": {"−1.5 to 0 eV": 0.75, "−0.3 to 0 eV": 0.69, "0 to 0.3 eV": 1.11, "0 to 1.5 eV": 1.16}, "shares_at_the_fermi_level_percent": {"Mo 4d": 39, "Ru 4d": 23, "Rh 4d": 21, "Pt 5d": 13, "the rest": 4}, "states_at_the_fermi_level_per_eV_per_atom_of_its_element": {"Mo 4d": 1.42, "Ru 4d": 0.84, "Rh 4d": 0.76, "Pt 5d": 0.46}}, "structure": {"cell": {"a": 3.777, "b": 3.84, "c": 3.96}, "sites": [["Mo", "1a", 0, 0, 0], ["Ru", "1f", 0.5, 0.5, 0], ["Rh", "1d", 0.5, 0, 0.5], ["Pt", "1g", 0, 0.5, 0.5]], "relaxed_in": "r²SCAN", "starting_structure": "a calculated one from the Alexandria database"}, "ground_state": {"method": "r²SCAN", "program": "our DFT code", "energy_above_hull_meV_per_atom": 77, "magnetic_order": "none"}, "notes_on_the_results": {"notes": ["Within 1.5 eV of the Fermi level the density of states, per eV and atom and averaged over about 0.1 eV, is highest (1.40) at +0.65 eV. Within 1.5 eV of the Fermi level it is lowest (0.47) at −0.40 eV."]}, "run_times": {"this_property": ["Our DFT code, r²SCAN single point with density of states (4 atoms, 810 k-points, 17×17×17 k-mesh for the density of states): 29 s on 4 vCPUs (AMD EPYC)."]}}